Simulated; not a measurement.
{"formula": "Ba2Zn2SnAs4", "space_group": "C2/m", "property": "Mössbauer parameters", "of": {"nucleus": "119Sn"}, "method": {"name": "r²SCAN+rVV10", "program": "dft", "known_error": "In our tests its isomer shifts missed 27 measured ones by 0.12 mm/s on average, and its splittings were typically a quarter off, and too large for tin(II)."}, "notes": ["The parameters are for atoms at rest. Velocities are for the γ ray of 23.87 keV. The splitting has the sign of eQVzz, for the excited level's tabulated quadrupole moment Q of −132 mb (Stone, IAEA, INDC(NDS)-0833, 2021).", "The isomer shift is against CaSnO₃ or SnO₂, from the density at the nucleus by a straight line that is fitted to the measured shifts of 27 sites. How well it ranks similar crystals hasn't been tested.", "Spin–orbit coupling is left out, which can move the gradients at and beside Sn. In our tests it moved some heavy elements' by next to nothing, and Bi's in Bi₂Se₃ by over half."], "caution": "The crystal's structure or ground state is in some doubt; see the notes after the results.", "values": {"sites": {"Sn": {"isomer_shift_mm_per_s": 3.16, "quadrupole_splitting_mm_per_s": -0.57, "Vzz_1e21_V_per_m2": 6.88, "asymmetry": 0.16, "Vzz_axis": "at 37° to its shortest bond (to As)"}}}, "structure": {"cell": {"a": 16.375, "b": 4.425, "c": 6.792, "beta": 112.01}, "sites": [["Ba", "4i", 0.145, 0, 0.5822], ["Zn", "4i", 0.3356, 0, 0.0285], ["Sn", "2a", 0, 0, 0], ["As", "4i", 0.1999, 0, 0.1624], ["As", "4i", 0.4937, 0, 0.3001]], "relaxed_in": "r²SCAN+rVV10", "starting_structure": "a calculated one from the Alexandria database"}, "ground_state": {"method": "r²SCAN+rVV10", "program": "dft", "energy_above_hull_meV_per_atom": 78, "magnetic_order": "none"}, "notes_on_the_results": {"notes": ["By Löwdin's projections, Sn's valence shell holds 1.71 s and 2.00 p electrons, of which the p orbital along the axis of Vzz holds 0.62 electrons, and the two across it 0.69 each on average. These counts move charge from anions to cations, so they compare only between sites with like neighbours, and to about 0.03 electron. In our tests an imbalance of under 0.2 electron followed the gradient poorly. In a few test crystals an s electron was worth about +3.6 mm/s of shift, and a p electron −0.4.", "The remaining notes are on the crystal's structure and ground state.", "The ground state's bands, in r²SCAN+rVV10, touch or overlap only slightly, and that functional can close a real gap."]}, "run_times": {"this_property": ["r²SCAN+rVV10 single point with electric field gradients, 2 runs (9 atoms): 22 s (972 k-points) and 46 s (1,920 k-points) on 16 vCPUs (AMD EPYC).", "r²SCAN+rVV10 single point (9 atoms, 432 k-points): 21 s on 16 vCPUs (AMD EPYC).", "Together these used 24 vCPU-minutes."]}}